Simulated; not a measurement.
{"formula": "Zr6RuN4", "space_group": "Cmcm", "property": "band gap", "method": {"name": "HSE06, without phonons or spin–orbit coupling", "program": "dft", "known_error": "In our tests HSE06 closed several narrow gaps, of up to 0.3 eV, and an optical one of 0.75 eV. A zero can also be false where the real crystal has a lower symmetry."}, "notes": ["The calculation keeps the crystal's symmetry, so it could miss a gap that needs orbitals or charges to order, or atoms to pair."], "structure": {"cell": {"a": 3.275, "b": 11.057, "c": 17.297}, "sites": [["Zr", "4a", 0, 0, 0], ["Zr", "4c", 0, 0.1539, 0.25], ["Zr", "8f", 0, 0.2753, 0.5804], ["Zr", "8f", 0, 0.4579, 0.1518], ["Ru", "4c", 0, 0.8365, 0.25], ["N", "8f", 0, 0.0945, 0.1193], ["N", "8f", 0, 0.3607, 0.0381]], "relaxed_in": "r²SCAN", "starting_structure": "a calculated one from the Alexandria database"}, "values": {"band_gap_eV": 0.0}, "ground_state": {"method": "r²SCAN", "program": "dft", "energy_above_hull_meV_per_atom": 35, "band_gap_eV": 0.0, "magnetic_order": "none"}, "run_times": {"this_property": ["HSE06 single point with band energies (22 atoms, 54 k-points, bands at 12 k-points): 56 s on 16 vCPUs (AMD EPYC).", "HSE06 single point (22 atoms, 54 k-points): 74 s on 16 vCPUs (Intel Xeon).", "Together these used 35 vCPU-minutes."]}}